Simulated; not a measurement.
{"formula": "La2Y4Ge3O2", "space_group": "I4/mmm", "property": "orbital make-up of the electronic states", "method": {"name": "r²SCAN, with Löwdin's projections of the states", "program": "our DFT code", "known_error": "In our tests on 61 crystals, our DFT code and VASP agreed within 0.05 eV on a centre and 1 point on a share nine times in ten, but another choice of orbitals often changes a share by 10 to 60% of itself, and typically moves a centre by 0.1 eV, or by 0.3 for an early metal's d and 0.7 for a metal's p."}, "notes": ["Our DFT code projects the states on free atoms' orbitals, made orthogonal by Löwdin's method, and our own script averages over energy, so counts and shares are approximate.", "A shell's centre is the mean energy of the middle 80% of its filled states, over all its element's atoms, and its marks are the means around their 10% and 90% points. Its count includes its share of the bonds, so a formally empty shell has one too.", "What a shell has below the lowest energy that is counted, as in the 2s bands of N, O and F, is left out, so its count can be short.", "Energies are from the Fermi level, and states are counted down to −12 eV, or −17 for Ge 4s. A shell may have gaps between its marks, so its centre is a mean and needn't be a level. Weight in a distant band can pull a mark far out, and the centre too.", "Densities of states are of both spins, and are converged to about 5%, except beside narrow peaks and in dips. Those at the Fermi level are averaged over about 0.1 eV, so beside a steep edge they take in its tail.", "The rest of the states lies in shells that aren't named, such as most elements' outer s, or in no orbital, as between the atoms. Most metals' empty p shells aren't projected on, so their neighbours' counts and shares take in part of that weight.", "The d shells of La and Y are wide enough to take in part of the neighbours' states, so their weight in the filled states and at the Fermi level can be too high.", "The f shell of La is empty in the free atom, so its count is mixed in from other states, and its weight in the filled states and at the Fermi level depends much on the projection.", "The remaining notes are on the crystal's structure and ground state.", "r²SCAN can give a metal moments that are too large, or that the real one lacks, and can choose the wrong order."], "structure": {"cell": {"a": 4.583, "c": 24.435}, "sites": [["La", "4e", 0, 0, 0.3016], ["Y", "8g", 0, 0.5, 0.0792], ["Ge", "2a", 0, 0, 0], ["Ge", "4e", 0, 0, 0.1675], ["O", "4e", 0, 0, 0.4103]], "relaxed_in": "r²SCAN", "starting_structure": "a calculated one from the Alexandria database"}, "values": {"filled_shells": {"La 5d": {"electrons_per_atom": 1.9, "centre_eV": -1.92, "lower_mark_eV": -6.6, "upper_mark_eV": -0.2}, "La 4f": {"electrons_per_atom": 0.1, "centre_eV": -1.61, "lower_mark_eV": -5.4, "upper_mark_eV": -0.2}, "Y 4d": {"electrons_per_atom": 1.8, "centre_eV": -3.11, "lower_mark_eV": -7.4, "upper_mark_eV": -0.6}, "Ge 4s": {"electrons_per_atom": 1.4, "centre_eV": -8.21, "lower_mark_eV": -8.8, "upper_mark_eV": -7.1}, "Ge 4p": {"electrons_per_atom": 3.2, "centre_eV": -1.96, "lower_mark_eV": -3.1, "upper_mark_eV": -1.1}, "O 2p": {"electrons_per_atom": 4.9, "centre_eV": -5.65, "lower_mark_eV": -6.5, "upper_mark_eV": -5.0}}, "states_at_the_fermi_level_per_eV_per_atom": 0.44, "mean_states_per_eV_per_atom_in_ranges_from_the_fermi_level": {"−1.5 to 0 eV": 0.39, "−0.3 to 0 eV": 0.45, "0 to 0.3 eV": 0.36, "0 to 1.5 eV": 0.67}, "shares_at_the_fermi_level_percent": {"Y 4d": 52, "La 5d": 27, "Ge 4p": 11, "La 4f": 3, "O 2p": 1, "the rest": 5}, "states_at_the_fermi_level_per_eV_per_atom_of_its_element": {"La 5d": 0.65, "La 4f": 0.083, "Y 4d": 0.62, "Ge 4s": 0.005, "Ge 4p": 0.18, "O 2p": 0.026}}, "ground_state": {"method": "r²SCAN", "program": "our DFT code", "energy_above_hull_meV_per_atom": 34, "magnetic_order": "ferromagnetic", "kind_of_order_is_decided_in_this_method": false}, "notes_on_the_results": {"notes": ["Within 1.5 eV of the Fermi level the density of states, per eV and atom and averaged over about 0.1 eV, is highest (1.24) at the lower end of that range. Within 1.5 eV of the Fermi level it is lowest (0.10) at −0.55 eV."]}, "run_times": {"this_property": ["Our DFT code, r²SCAN single point with density of states (11 atoms, 8×8×8 k-mesh, 15×15×15 k-mesh for the density of states, spin-polarised): 1.7 min on 16 vCPUs (AMD EPYC)."]}}